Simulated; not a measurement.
{"material": "Pnma Co₂Si(101) on P4₂/mnm MgF₂(110)", "family": "metals on semiconductors and insulators", "design": {"substrate": "MgF2", "film": "Co2Si", "fit": 1}, "method": "One abrupt interface between two stoichiometric slabs in vacuum, at 0 K, with the film strained to the substrate. Indices are on the axes of each space group's standard setting. Each crystal was relaxed beforehand in r²SCAN+rVV10 in VASP. The learned potential PET-MAD ranked its faces and endings, and with D3 chose the arrangement, and but for magnetic metals and some other magnets set the film's thinning and inner displacements and each slab's far face, which DFT holds as they are. r²SCAN+rVV10 in our DFT code (PAW, 480 eV, dipole correction) relaxed up to 6 Å on each side of the interface, and the same atoms of each slab alone, for up to three pairs of endings. The values are those of the pair with the highest work of separation less the cost of its two cuts, which is the potential's less what the bare slabs gain in DFT. Band edges are those of the unstrained bulk crystals in HSE06, plus any spin–orbit shift from r²SCAN in VASP, lined up by the atoms' potentials in each slab's middle, and followed to the interface along any field there.", "check_against_measurements": {"summary": "The barriers were compared with published measurements on 249 pairs, whatever face was measured and with a pair's two barriers related by its measured gap, and were 0.45 eV off for electrons and 0.53 for holes (root mean square), with the largest misses on wide gaps. Their differences between two substrates under one metal beat predicting none, though for electrons only narrowly without the gaps of over 5 eV, but those between two metals on one substrate didn't: they were 0.44 eV off against 0.38, though 70% of those measured at 0.2 eV or more had the right sign. The works were compared with those of 62 pairs, mostly from liquid drops on ceramics or glass and then raised by 28% (the median by which the solid metals' calculated surface energies exceed their liquids' measured surface tensions), and were 0.76 J/m² too high on average, most of all on nitrides, SiC and diamond, and their differences were worse than predicting none (1.04 against 0.54 J/m²). The dipole is unchecked. Where two metals' barriers were calculated to differ by 0.65 eV or more, the measured difference was typically a third of that, so a ranking of metals is the calculation's, and may not hold in real contacts. The 25 electron barriers that were calculated at 0.6 eV or less, with 1.5 eV or more for holes, were 0.5 eV too low on average. About a fifth of the library was added after this comparison: most of its magnets, ordered alloys and semimetals, every crystal of over 24 atoms, and those with Pr, Nd or a noble gas. Eleven electron barriers with those metals, seven of them Cr's, were then 0.77 eV off, or 0.43 without Cr on BN, which was 2.2 eV too low. Three more were stopped unfinished.", "properties": {"electron barrier": {"bar": "missed, with an error in a change of substrate of 0.63 eV, against a bar of 0.40 and 1.31 for predicting no change", "least_change_taken_as_resolved": "0.65 eV"}, "hole barrier": {"bar": "missed, with an error in a change of substrate of 0.80 eV, against a bar of 0.40 and 1.71 for predicting no change", "least_change_taken_as_resolved": "0.8 eV"}}, "failed": {"a barrier's change between two metals on one substrate": "an error of 0.44 eV, against a bar of 0.40 and 0.38 for predicting no change", "work of separation": "an error in a change of 1.04 J/m², against a bar of 0.45 and 0.54 for predicting no change"}}, "known_limit": "Against measurements of liquid metals on crystals with a gap, this method's works of separation did worse than predicting no change. They are those of ideal, clean faces, and can be many times the measured ones, above all on diamond, SiC and nitrides.", "warnings": ["Co₂Si is taken to have no magnetic order, and so has no spin here, whether or not r²SCAN would give it a moment.", "Nothing tests how far the two crystals would react in time, or whether this interface could be grown. Other faces, endings or oxygen contents can give very different values."], "substrate": {"formula": "MgF2", "space_group": "P4_2/mnm", "lattice_lengths_A": [4.586, 4.586, 3.027], "face": "(110)", "cells_in_the_ending": 1, "outer_planes_before_relaxing": "F, Mg₂F₂ at 1.3 Å, F at 2.6 Å", "on_the_relaxed_bare_face": "each element's outermost atom lies at a depth of 0.0 Å for F and 1.1 Å for Mg", "hse06_gap_eV": 9.63, "r2scan_rvv10_gap_without_spin_orbit_coupling_eV": 8.14, "spin_orbit_coupling_included": false, "bare_ionisation_energy_eV": 11.37, "bare_electron_affinity_eV": 1.74}, "film": {"formula": "Co2Si", "space_group": "Pnma", "lattice_lengths_A": [4.798, 3.659, 6.982], "face": "(101)", "cells_in_the_ending": 1, "outer_planes_before_relaxing": "Si, Co at 0.3 Å, Co₂Si at 0.7 Å, Co at 1.2 Å", "on_the_relaxed_bare_face": "each element's outermost atom lies at a depth of 0.0 Å for Si and 0.3 Å for Co", "note": "The lattice lengths are the unstrained crystal's, and the bare levels the strained film's.", "bare_work_function_eV": 4.99}, "fit": "2 cells of Co₂Si(101) on 3 of MgF₂(110), with [010] along [1-11], in 58.9 Å² and 180 atoms; the film is strained by −0.9% and −4.1% in the plane and +2.3% along its normal", "values": {"electron_barrier_eV": 2.84, "hole_barrier_eV": 6.79, "work_of_separation_J_per_m2": 0.65, "shortest_distance_across_A": 1.82, "interface_dipole_eV": 0.41}, "standard_errors": {}, "definitions": {"electron_barrier_eV": "The substrate's conduction edge less the Fermi level.", "hole_barrier_eV": "The Fermi level less the substrate's valence edge.", "work_of_separation_J_per_m2": "The energy to part the interface into two relaxed slabs, with the film still strained.", "shortest_distance_across_A": "The shortest distance between an atom of the substrate and one of the film.", "interface_dipole_eV": "How far joining raises the film's levels against the substrate's, from where a common vacuum level puts them."}, "search": ["the learned potential PET-MAD, with D3's dispersion, relaxed 30 placings of 3 pairs of endings, and has a work of separation of 0.79 J/m² for this one", "MgF₂ ends, before relaxing and in one cell of its face, in F, Mg₂F₂ at 1.3 Å, F at 2.6 Å", "Co₂Si ends, before relaxing and in one cell of its face, in Si, Co at 0.3 Å, Co₂Si at 0.7 Å, Co at 1.2 Å"], "other_endings": ["in the same DFT with Co₂Si ending in Co, Co₂Si at 0.5 Å, Co at 0.9 Å, Si at 1.2 Å, which ranks 0.16 J/m² behind: electron barrier 2.89 eV, hole barrier 6.74 eV, dipole +0.35 eV and work of separation 0.62 J/m², with a bare work function of 4.99 eV for Co₂Si and Co–F nearest across (its joined cell's furthest atom, of Co, moved 0.38 Å)", "in the same DFT with Co₂Si ending in Co₂Si, Co at 0.5 Å, Si at 0.8 Å, Si at 1.6 Å, which ranks 0.21 J/m² behind: electron barrier 2.80 eV, hole barrier 6.83 eV, dipole +0.19 eV and work of separation 0.71 J/m², with a bare work function of 4.73 eV for Co₂Si and Co–F nearest across (its joined cell's furthest atom, of F, moved 0.28 Å)"], "bonding": "shortest distance across 1.82 Å (Si–F, the film's atom first); contacts within 1.17 times their covalent radii and 0.7 Å of both atoms' shortest: Si–F 1.7 per nm² at 1.82 Å, Co–F 1.7 per nm² at 2.04 Å", "structure": {"cell_A": [[3.027, 6.486, 0.0], [-6.053, 6.486, 0.0], [0.0, 0.0, 44.8]], "symbols": "F Mg Mg F F F F Mg Mg F F F F Mg Mg F F F F Mg Mg F F F F Mg Mg F F F F Mg Mg F F F F Mg Mg F F F F Mg Mg F F F F Mg Mg F F F F Mg Mg F F F F Mg Mg F F F F Mg Mg F F F F Mg Mg F F F F Mg Mg F F F F Mg Mg F F F F Mg Mg F F F F Mg Mg F F F F Mg Mg F F F Si Co Co Co Si Co Co Si Co Co Co Si Si Co Co Co Si Co Co Si Co Co Co Si Si Co Co Co Si Co Co Si Co Co Co Si Si Co Co Co Si Co Co Si Co Co Co Si Si Co Co Co Si Co Co Si Co Co Co Si Si Co Co Co Si Co Co Si Co Co Co Si", "substrate_atoms": 108, "positions_from_the_learned_potential_A": [[-3.03, 6.49, 6.64], [-3.02, 9.73, 8.04], [-1.52, 6.49, 7.79], [-1.51, 8.5, 7.83], [-1.51, 10.96, 7.82], [-3.03, 6.48, 9.19], [-3.03, 9.73, 9.95], [-3.03, 6.49, 11.16], [-1.51, 9.73, 11.25], [-4.54, 5.2, 11.2], [-1.51, 7.77, 11.2], [-3.03, 9.73, 12.5], [-3.03, 6.49, 13.18], [-3.03, 9.73, 14.46], [-1.51, 6.49, 14.46], [-1.51, 8.45, 14.46], [-1.51, 11.01, 14.46], [-3.03, 6.49, 15.74], [-3.03, 9.73, 16.42], [-3.03, 6.49, 17.7], [-1.51, 9.73, 17.7], [-4.54, 5.21, 17.7], [-1.51, 7.77, 17.7], [-3.03, 9.73, 18.98], [-3.03, 6.49, 19.67], [-3.03, 9.73, 20.95], [-1.52, 6.48, 20.94], [-1.52, 8.44, 20.98], [-1.52, 11.01, 20.96], [-3.05, 6.5, 22.26], [-3.04, 9.74, 22.95], [-3.03, 6.5, 24.22], [-1.56, 9.72, 24.24], [-4.53, 5.21, 24.39], [-1.51, 7.76, 24.25], [-3.07, 9.62, 25.55], [-0.0, 0.01, 6.64], [0.0, 3.24, 8.04], [-4.54, 6.49, 7.79], [-4.54, 8.5, 7.83], [1.52, 4.47, 7.82], [3.02, 6.48, 9.19], [-0.0, 3.25, 9.95], [-6.05, 6.49, 11.16], [1.51, 3.24, 11.25], [1.51, 5.2, 11.2], [-4.54, 7.77, 11.2], [-0.0, 3.24, 12.5], [0.0, 0.0, 13.18], [-0.0, 3.24, 14.46], [-4.54, 6.49, 14.46], [-4.54, 8.45, 14.46], [1.51, 4.52, 14.46], [0.0, 0.0, 15.74], [-0.0, 3.24, 16.42], [0.0, 0.0, 17.7], [1.51, 3.24, 17.7], [1.51, 5.21, 17.7], [-4.54, 7.77, 17.7], [-0.0, 3.24, 18.98], [0.0, 0.0, 19.67], [0.02, 3.24, 20.91], [-4.54, 6.49, 20.94], [-4.53, 8.44, 20.95], [1.52, 4.53, 20.95], [-6.03, 6.47, 22.28], [0.08, 3.23, 22.86], [0.0, 0.01, 24.26], [-4.53, 9.74, 24.25], [1.55, 5.22, 24.28], [-4.55, 7.75, 24.32], [-0.09, 3.38, 25.32], [-0.0, 6.49, 6.64], [-3.02, 3.24, 8.04], [1.51, 6.49, 7.79], [-1.51, 2.02, 7.83], [-1.51, 4.47, 7.82], [-0.0, 6.48, 9.19], [-3.03, 3.25, 9.95], [0.0, 6.49, 11.16], [-1.51, 3.24, 11.25], [-1.51, 5.2, 11.2], [1.51, 7.77, 11.2], [-3.03, 3.24, 12.5], [-0.0, 6.49, 13.18], [-3.03, 3.24, 14.46], [1.51, 6.49, 14.46], [-1.51, 1.96, 14.46], [-1.51, 4.52, 14.46], [-0.0, 6.49, 15.74], [-3.03, 3.24, 16.42], [-0.0, 6.49, 17.7], [-1.51, 3.24, 17.7], [-1.51, 5.21, 17.7], [1.51, 7.77, 17.7], [-3.03, 3.24, 18.98], [-0.0, 6.49, 19.67], [-0.02, 9.73, 20.92], [1.52, 6.49, 20.95], [-1.51, 1.97, 21.0], [-1.52, 4.52, 20.99], [0.0, 6.48, 22.25], [-0.07, 9.74, 22.9], [0.01, 6.47, 24.21], [-1.48, 3.26, 23.98], [-1.55, 5.22, 24.14], [1.53, 7.77, 24.19], [-2.9, 3.17, 25.35], [-4.08, 5.56, 38.16], [-3.29, 11.05, 37.86], [-2.02, 4.66, 37.5], [-1.16, 2.4, 37.52], [0.77, 3.49, 37.55], [-1.26, 10.19, 36.99], [-5.06, 5.98, 36.15], [-2.5, 2.95, 35.82], [-0.53, 4.04, 35.68], [1.79, 5.0, 35.69], [-2.9, 5.08, 35.33], [-2.19, 10.59, 34.95], [2.6, 6.6, 34.23], [-1.22, 2.38, 33.9], [-4.43, 5.71, 33.56], [-0.53, 9.89, 33.55], [-1.62, 4.51, 33.4], [-3.66, 11.23, 33.03], [0.15, 3.76, 32.18], [-1.89, 10.48, 31.81], [-2.98, 5.09, 31.66], [-2.11, 2.78, 31.65], [-5.31, 6.13, 31.3], [-0.06, 1.91, 30.96], [-1.31, 4.38, 30.26], [-0.63, 9.91, 29.89], [0.76, 3.5, 29.49], [-2.97, 10.96, 29.59], [-4.03, 5.56, 29.36], [-1.5, 2.51, 29.05], [-2.23, 4.78, 28.23], [0.23, 1.76, 27.69], [-5.4, 6.12, 27.66], [-1.53, 10.36, 27.76], [-0.16, 3.95, 27.25], [-2.58, 2.94, 27.12], [-2.57, 8.81, 38.16], [-4.8, 7.81, 37.86], [-0.5, 7.91, 37.5], [0.35, 5.64, 37.52], [2.28, 6.74, 37.55], [-2.77, 6.94, 36.99], [-3.55, 9.22, 36.15], [-0.99, 6.19, 35.82], [0.98, 7.28, 35.68], [0.28, 1.75, 35.69], [-1.39, 8.32, 35.33], [-3.71, 7.35, 34.95], [1.09, 3.36, 34.23], [0.29, 5.62, 33.9], [-2.92, 8.96, 33.56], [-2.05, 6.65, 33.55], [-0.11, 7.75, 33.4], [-5.18, 7.98, 33.03], [1.66, 7.0, 32.18], [-3.4, 7.23, 31.81], [-1.46, 8.33, 31.66], [-0.61, 6.03, 31.65], [-3.81, 9.36, 31.3], [1.43, 5.14, 30.97], [0.2, 7.63, 30.25], [-2.14, 6.68, 29.88], [2.25, 6.74, 29.53], [-4.49, 7.71, 29.51], [-2.58, 8.81, 29.33], [-0.01, 5.75, 29.05], [-0.79, 8.03, 28.25], [1.78, 5.01, 27.75], [-3.85, 9.33, 27.54], [-3.05, 7.01, 27.66], [1.24, 7.16, 27.35], [-0.98, 6.2, 27.03]], "relaxed_positions_A": [[-3.03, 6.49, 6.64], [-3.02, 9.73, 8.04], [-1.52, 6.49, 7.79], [-1.51, 8.5, 7.83], [-1.51, 10.96, 7.82], [-3.03, 6.48, 9.19], [-3.03, 9.73, 9.95], [-3.03, 6.49, 11.16], [-1.51, 9.73, 11.25], [-4.54, 5.2, 11.2], [-1.51, 7.77, 11.2], [-3.03, 9.73, 12.5], [-3.03, 6.49, 13.18], [-3.03, 9.73, 14.46], [-1.51, 6.49, 14.46], [-1.51, 8.45, 14.46], [-1.51, 11.01, 14.46], [-3.03, 6.49, 15.74], [-3.03, 9.73, 16.42], [-3.03, 6.49, 17.7], [-1.51, 9.73, 17.7], [-4.54, 5.21, 17.7], [-1.51, 7.77, 17.7], [-3.03, 9.73, 18.98], [-3.03, 6.49, 19.67], [-3.02, 9.73, 20.96], [-1.52, 6.48, 20.97], [-1.52, 8.44, 20.95], [-1.52, 11.01, 20.94], [-3.05, 6.5, 22.26], [-3.03, 9.74, 22.94], [-3.02, 6.5, 24.25], [-1.55, 9.72, 24.25], [-4.52, 5.21, 24.34], [-1.5, 7.76, 24.21], [-3.04, 9.63, 25.53], [-0.0, 0.01, 6.64], [0.0, 3.24, 8.04], [-4.54, 6.49, 7.79], [-4.54, 8.5, 7.83], [1.52, 4.47, 7.82], [3.02, 6.48, 9.19], [-0.0, 3.25, 9.95], [-6.05, 6.49, 11.16], [1.51, 3.24, 11.25], [1.51, 5.2, 11.2], [-4.54, 7.77, 11.2], [0.0, 3.24, 12.5], [0.0, 0.0, 13.18], [0.0, 3.24, 14.46], [-4.54, 6.49, 14.46], [-4.54, 8.45, 14.46], [1.51, 4.52, 14.46], [0.0, 0.0, 15.74], [0.0, 3.24, 16.42], [0.0, 0.0, 17.7], [1.51, 3.24, 17.7], [1.51, 5.21, 17.7], [-4.54, 7.77, 17.7], [0.0, 3.24, 18.98], [0.0, 0.0, 19.67], [0.02, 3.25, 20.92], [-4.54, 6.49, 20.96], [-4.53, 8.45, 20.93], [1.53, 4.53, 20.93], [-6.03, 6.48, 22.28], [0.09, 3.23, 22.86], [0.01, 0.01, 24.31], [-4.52, 9.73, 24.26], [1.55, 5.22, 24.24], [-4.54, 7.75, 24.28], [-0.07, 3.4, 25.34], [-0.0, 6.49, 6.64], [-3.02, 3.24, 8.04], [1.51, 6.49, 7.79], [-1.51, 2.02, 7.83], [-1.51, 4.47, 7.82], [-0.0, 6.48, 9.19], [-3.03, 3.25, 9.95], [0.0, 6.49, 11.16], [-1.51, 3.24, 11.25], [-1.51, 5.2, 11.2], [1.51, 7.77, 11.2], [-3.03, 3.24, 12.5], [0.0, 6.49, 13.18], [-3.03, 3.24, 14.46], [1.51, 6.49, 14.46], [-1.51, 1.96, 14.46], [-1.51, 4.52, 14.46], [0.0, 6.49, 15.74], [-3.03, 3.24, 16.42], [0.0, 6.49, 17.7], [-1.51, 3.24, 17.7], [-1.51, 5.21, 17.7], [1.51, 7.77, 17.7], [-3.03, 3.24, 18.98], [0.0, 6.49, 19.67], [-0.01, 9.73, 20.94], [1.53, 6.49, 20.97], [-1.51, 1.97, 20.97], [-1.51, 4.52, 20.97], [0.01, 6.48, 22.25], [-0.06, 9.74, 22.9], [0.02, 6.47, 24.24], [-1.47, 3.25, 24.01], [-1.54, 5.22, 24.09], [1.53, 7.77, 24.15], [-2.89, 3.18, 25.38], [-4.15, 5.57, 38.26], [-3.36, 11.06, 37.95], [-2.09, 4.67, 37.59], [-1.23, 2.41, 37.62], [0.7, 3.5, 37.64], [-1.33, 10.19, 37.09], [-5.13, 5.99, 36.24], [-2.57, 2.95, 35.91], [-0.6, 4.05, 35.78], [1.72, 5.0, 35.78], [-2.97, 5.08, 35.43], [-2.26, 10.6, 35.05], [2.53, 6.61, 34.33], [-1.29, 2.39, 33.99], [-4.5, 5.72, 33.65], [-0.6, 9.9, 33.65], [-1.69, 4.52, 33.49], [-3.73, 11.23, 33.12], [0.09, 3.76, 32.27], [-1.95, 10.48, 31.9], [-3.03, 5.09, 31.73], [-2.15, 2.79, 31.74], [-5.37, 6.13, 31.38], [-0.11, 1.91, 31.03], [-1.36, 4.38, 30.33], [-0.65, 9.91, 29.97], [0.71, 3.5, 29.55], [-3.01, 10.95, 29.67], [-4.07, 5.55, 29.42], [-1.53, 2.51, 29.13], [-2.26, 4.77, 28.29], [0.22, 1.74, 27.76], [-5.41, 6.09, 27.72], [-1.57, 10.35, 27.83], [-0.19, 3.91, 27.31], [-2.62, 2.95, 27.16], [-2.64, 8.82, 38.26], [-4.87, 7.82, 37.95], [-0.57, 7.92, 37.59], [0.28, 5.65, 37.62], [2.21, 6.75, 37.64], [-2.84, 6.95, 37.09], [-3.62, 9.23, 36.24], [-1.05, 6.2, 35.91], [0.91, 7.29, 35.78], [0.21, 1.76, 35.78], [-1.46, 8.33, 35.43], [-3.78, 7.35, 35.05], [1.02, 3.36, 34.33], [0.23, 5.63, 33.99], [-2.98, 8.96, 33.65], [-2.12, 6.66, 33.65], [-0.18, 7.76, 33.49], [-5.24, 7.99, 33.12], [1.6, 7.01, 32.27], [-3.46, 7.24, 31.9], [-1.51, 8.33, 31.73], [-0.65, 6.03, 31.74], [-3.88, 9.37, 31.38], [1.38, 5.15, 31.03], [0.15, 7.62, 30.33], [-2.17, 6.67, 29.95], [2.21, 6.74, 29.58], [-4.53, 7.7, 29.62], [-2.6, 8.8, 29.45], [-0.05, 5.75, 29.11], [-0.82, 8.03, 28.32], [1.74, 5.01, 27.77], [-3.83, 9.29, 27.66], [-3.12, 7.03, 27.71], [1.2, 7.18, 27.41], [-1.03, 6.21, 27.07]], "largest_force_eV_per_A": 0.03}, "notes_on_the_results": {"warnings": ["Co₂Si relaxed to a volume 6% under that of the measured structure from which it started."]}, "run_times": ["structure search with the learned potential PET-MAD and D3 (180 atoms): 327 s on 16 vCPUs (AMD EPYC).", "r²SCAN+rVV10 potentials and edges of a bulk crystal in our DFT code (6 atoms): 3 s on 16 vCPUs (AMD EPYC).", "HSE06 band edges of a bulk crystal in our DFT code (6 atoms): 5 s on 16 vCPUs (Intel Xeon).", "r²SCAN+rVV10 relaxation of a slab in our DFT code, 7 runs (72 to 180 atoms): 84 to 1,599 s each on 16 vCPUs (Intel Xeon).", "r²SCAN+rVV10 single point of a slab in our DFT code, 7 runs (72 to 180 atoms): 75 to 1,027 s each on 16 vCPUs (Intel Xeon)."]}